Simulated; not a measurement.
{"material": "Au₅Sn on 4H-SiC(000-1)", "family": "contacts to silicon carbide", "design": {"semiconductor": "4H-SiC", "face": "(000-1)", "contact": "Au5Sn"}, "name": "Au₅Sn on 4H-SiC(000-1)", "semiconductor": "4H-SiC", "semiconductor_face": "(000-1)", "contact": "Au5Sn", "contact_structure": "relaxed from COD 1510571", "contact_space_group": "R32", "spin": "none, so any magnetic order is left out", "terminating_element": null, "segregated_element": null, "method": "Periodic cells of alternating semiconductor and contact, each with two interfaces and its own orientation of the contact, which takes the strain. The learned potential PET-MAD chose each cell's endings and arrangement. Our DFT code then relaxed all but the semiconductor's middle in r²SCAN (PAW, 480 eV). A barrier joins r²SCAN's Fermi level to the bulk's HSE06 band edges through the electrostatic potential in that middle, with spin–orbit coupling in the valence edge. It is the named face's, and the interface energy is the mean of that face's and the opposite one's. The interface energy is against the bulk semiconductor and the strained contact, whose strain energy is the learned potential's, at the chemical potentials given, which are in the middle of any range that is left free, and against the pure element for any added atoms. That with no reservoir has each cell at the potentials that favour it least, of those that the two crystals allow. A relaxation has settled once its forces are under 0.12 eV/Å and the next step promises under 0.03 eV, or once they are under 0.35 eV/Å and two steps have gained under 0.03 eV.", "check_against_measurements": {"summary": "This method failed its comparison with measurements on such contacts. Against 8 published barriers of cleanly laid or reacted contacts on bare 6H-SiC, it was 0.39 eV off (root mean square), and 0.18 eV too high on average. Seven more, on oxygen-covered 3C-SiC, were 0.71 eV too low. Over all 15, the difference between two contacts was 0.51 eV off, which is worse than the 0.41 eV of predicting none, and had the right sign in only 12 of 23 pairs that differ by 0.2 eV or more. Most compounds, and interface energies, are unchecked. The calculated gaps are 0.11 to 0.14 eV under the measured ones in Hara's thesis (Kyoto University). So these values are this method's, and aren't known to be a real contact's.", "properties": {}}, "notes": ["with one cell, the barrier is that of the arrangement found, and another search could give a different one", "on this polar face the barrier is rough, as the potential's slope in the semiconductor's middle is followed in a straight line to the face", "every interface is clean and at 0 K; the search lets the outer 3 to 4 Å of each crystal mix, which for a reactive metal can take up most or all of the contact, as that may be only 11 Å thick", "the search is short and can miss the lowest arrangement, and the barriers have no image lowering or band bending", "the k-mesh is shifted to leave out the zone's centre, so states at a band's very edge aren't sampled; a negative barrier means that the Fermi level lies in the band, and its size is rough", "VASP supplied the band edges' small steps from the k-mesh to the true extrema, and the spin–orbit shift", "the search could add or remove outer atoms, so the element that meets the contact needn't be the one that usually ends this face"], "electron_barrier_eV": 1.05, "hole_barrier_eV": 2.09, "hse06_band_gap_eV": 3.14, "interface_energy_J_per_m2": 1.2, "interface_energy_with_no_reservoir_J_per_m2": 1.55, "values_are": "means over the cells", "cells_without_a_result": 0, "barrier_standard_error_eV": 0.27, "barrier_standard_error_is": "from the 0.27 eV by which such a contact's cells usually scatter", "chemical_potentials_against_the_elements_eV": {"Si": -0.36, "C": -0.36, "Au": -0.02, "Sn": -0.09}, "cells": [{"contact_face": "(0001)", "contact_strains_percent": [3.9, 3.9], "area_angstrom2": 24.6, "formula": "C24Au14Si27Sn3", "electron_barrier_eV": 1.05, "hole_barrier_eV": 2.09, "interface_energy_J_per_m2": 1.2, "rough_electron_barrier_at_the_opposite_face_eV": 1.58, "k_mesh": [6, 6, 1], "largest_force_eV_per_angstrom": 0.104, "relaxation_settled": true, "thickest_mixed_layer_angstrom": 0.0, "contact_atoms": 17, "contact_atoms_over_3.6_angstrom_from_the_semiconductors": 12, "structure_from_the_learned_potential": {"lattice_angstrom": [[4.614, 2.664, 0.0], [-4.614, 2.664, 0.0], [-0.008, -0.138, 35.594]], "species": ["Au", "Au", "Au", "Sn", "Au", "Au", "Si", "Si", "Si", "C", "C", "C", "Si", "Si", "Si", "C", "C", "C", "Si", "Si", "Si", "C", "C", "C", "Si", "Si", "Si", "C", "C", "C", "Si", "Si", "Si", "C", "C", "C", "Si", "Si", "Si", "C", "C", "C", "Si", "Si", "Si", "C", "C", "C", "Si", "Si", "Si", "C", "C", "C", "Si", "Si", "Si", "Au", "Au", "Sn", "Au", "Au", "Au", "Au", "Au", "Au", "Sn", "Au"], "cartesian_positions_angstrom": [[-3.054, 1.82, -15.201], [-1.518, 4.403, -15.19], [-0.042, 1.792, -15.195], [1.538, 2.673, -12.976], [-4.61, 2.671, -12.841], [-1.536, 2.668, -12.823], [-4.61, 2.667, -10.436], [-1.536, 2.667, -10.427], [1.541, 2.668, -10.334], [-0.002, 3.558, -9.768], [-1.53, 0.892, -9.768], [-3.075, 3.55, -9.768], [-0.002, 3.556, -7.872], [-1.534, 0.892, -7.872], [-3.075, 3.551, -7.871], [-1.539, 4.443, -7.254], [0.002, 1.779, -7.254], [1.538, 4.44, -7.253], [0.001, 1.778, -5.354], [1.539, 4.442, -5.353], [-1.538, 4.442, -5.353], [1.538, 0.89, -4.723], [-1.538, 0.89, -4.723], [0.001, 3.554, -4.723], [1.538, 0.888, -2.832], [-1.538, 0.888, -2.832], [0.0, 3.552, -2.832], [-1.538, 2.664, -2.209], [0.0, 0.0, -2.209], [1.538, 2.664, -2.209], [-1.538, 2.664, -0.315], [0.0, 0.0, -0.315], [1.538, 2.664, -0.315], [1.538, 0.888, 0.315], [-1.538, 0.888, 0.315], [0.0, 3.552, 0.315], [1.538, 0.888, 2.203], [-1.538, 0.888, 2.203], [0.0, 3.552, 2.203], [0.0, 1.776, 2.826], [1.538, 4.44, 2.826], [-1.538, 4.44, 2.826], [-0.0, 1.775, 4.715], [1.538, 4.44, 4.719], [-1.537, 4.439, 4.715], [1.538, 0.892, 5.355], [-1.536, 0.886, 5.355], [-0.002, 3.549, 5.356], [-1.535, 0.881, 7.239], [1.536, 0.891, 7.239], [-0.005, 3.546, 7.24], [-1.541, 2.659, 7.865], [-4.613, 2.659, 7.867], [1.537, 2.664, 7.874], [-1.847, 2.494, 9.721], [-4.306, 2.499, 9.724], [1.541, 3.008, 9.735], [-1.526, 4.434, 11.203], [-0.012, 1.774, 11.203], [-3.076, 3.363, 13.441], [0.015, 3.508, 13.456], [3.082, 3.497, 13.465], [0.03, 1.694, 15.748], [-1.588, 4.329, 15.746], [1.543, 4.286, 15.78], [-1.544, 2.532, 18.043], [-0.017, 5.204, 18.056], [1.532, 2.524, 18.094]]}, "structure_relaxed_in_r2scan": {"lattice_angstrom": [[4.614, 2.664, 0.0], [-4.614, 2.664, 0.0], [-0.02, -0.101, 35.581]], "species": ["Au", "Au", "Au", "Sn", "Au", "Au", "Si", "Si", "Si", "C", "C", "C", "Si", "Si", "Si", "C", "C", "C", "Si", "Si", "Si", "C", "C", "C", "Si", "Si", "Si", "C", "C", "C", "Si", "Si", "Si", "C", "C", "C", "Si", "Si", "Si", "C", "C", "C", "Si", "Si", "Si", "C", "C", "C", "Si", "Si", "Si", "C", "C", "C", "Si", "Si", "Si", "Au", "Au", "Sn", "Au", "Au", "Au", "Au", "Au", "Au", "Sn", "Au"], "cartesian_positions_angstrom": [[-3.053, 1.836, -15.152], [-1.508, 4.376, -15.178], [-0.055, 1.745, -15.2], [1.528, 2.663, -12.97], [-4.611, 2.673, -12.82], [-1.527, 2.676, -12.814], [-4.615, 2.671, -10.425], [-1.536, 2.669, -10.418], [1.54, 2.67, -10.333], [-0.002, 3.559, -9.763], [-1.534, 0.895, -9.761], [-3.075, 3.551, -9.764], [-0.001, 3.555, -7.872], [-1.536, 0.891, -7.871], [-3.075, 3.552, -7.872], [-1.538, 4.442, -7.246], [0.001, 1.778, -7.246], [1.538, 4.442, -7.245], [0.0, 1.777, -5.352], [1.538, 4.441, -5.352], [-1.538, 4.441, -5.352], [1.538, 0.889, -4.719], [-1.538, 0.889, -4.719], [0.0, 3.553, -4.719], [1.538, 0.888, -2.832], [-1.538, 0.888, -2.832], [0.0, 3.552, -2.832], [-1.538, 2.664, -2.209], [0.0, 0.0, -2.209], [1.538, 2.664, -2.209], [-1.538, 2.664, -0.315], [0.0, 0.0, -0.315], [1.538, 2.664, -0.315], [1.538, 0.888, 0.315], [-1.538, 0.888, 0.315], [0.0, 3.552, 0.315], [1.538, 0.888, 2.203], [-1.538, 0.888, 2.203], [0.0, 3.552, 2.203], [0.0, 1.776, 2.826], [1.538, 4.44, 2.826], [-1.538, 4.44, 2.826], [0.0, 1.77, 4.717], [1.538, 4.433, 4.72], [-1.537, 4.434, 4.717], [1.539, 0.883, 5.348], [-1.536, 0.88, 5.354], [-0.001, 3.543, 5.355], [-1.531, 0.872, 7.242], [1.54, 0.882, 7.232], [-0.005, 3.536, 7.243], [-1.541, 2.65, 7.86], [-4.608, 2.651, 7.86], [1.539, 2.65, 7.868], [-1.873, 2.535, 9.716], [-4.279, 2.542, 9.716], [1.544, 2.924, 9.743], [-1.468, 4.437, 11.216], [-0.063, 1.783, 11.215], [-3.076, 3.412, 13.478], [0.071, 3.577, 13.46], [3.043, 3.556, 13.469], [0.014, 1.738, 15.759], [-1.59, 4.374, 15.76], [1.53, 4.328, 15.797], [-1.558, 2.582, 18.052], [-0.016, 5.24, 18.065], [1.51, 2.583, 18.113]]}}], "notes_on_the_results": {"notes": ["the search could add or remove atoms at the chemical potentials given, as if from a reservoir, and the interface energy includes what that gained; had the two crystals been their only source, with pure elements left over, the same cells would give 1.55 J/m², or less if those elements reacted in turn"]}, "run_times": ["structure search with the learned potential PET-MAD (68 atoms): 286 s on 16 vCPUs (Intel Xeon).", "r²SCAN relaxation in our DFT code (68 atoms): 81 s on 16 vCPUs (AMD EPYC).", "r²SCAN single point in our DFT code (68 atoms): 116 s on 16 vCPUs (AMD EPYC)."]}